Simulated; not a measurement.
{"formula": "ZnS2", "space_group": "Pa-3", "property": "an insulator's optical gap, which is its quasiparticle gap less the exciton's binding", "method": {"name": "G₀W₀ with the Wannier–Mott model, starting from the crystal as relaxed in r²SCAN", "program": "dft", "as_run": ["Optical gap by G₀W₀, with the Wannier–Mott model in place of the Bethe–Salpeter equation, in the DFT code, from r²SCAN's states on its structure from r²SCAN. Spin–orbit coupling, phonons and the ions' screening are left out."], "by_quantity": ["optical gap: G₀W₀ and the Wannier–Mott model, for the lowest exciton, which may be dark or indirect; estimated for the indirect exciton, with the direct one at 3.03 eV, and with the binding by the Wannier–Mott model"], "in_general": "The lowest singlet exciton's binding energy is taken off G₀W₀'s gap from r²SCAN, which copper can make 1 eV too low. Spin–orbit coupling, phonons and the ions' screening are left out. The result missed 45 measured optical gaps above 3 eV by 0.4 eV on average, against HSE06's 0.8. It was 0.3 eV too high in d⁰ and f⁰ oxides under 5 eV, probably partly because our basis is incomplete, and averaged 0.3 too low above 5 eV. The DFT code calculates the quasiparticle levels and solves the equation. Our own scripts extrapolate both in k-points and basis, subtract the binding from the gap, and use the Wannier–Mott formula for an exciton that is too wide.", "caveats": ["No parameter was fitted to measurement, but r²SCAN is G₀W₀'s usual start here because it came nearest to measured gaps in tests, which may have included this crystal."]}, "notes": ["Optical gap by G₀W₀, with the Wannier–Mott model in place of the Bethe–Salpeter equation, in the DFT code, from r²SCAN's states on its structure from r²SCAN. Spin–orbit coupling, phonons and the ions' screening are left out."], "caution": "Some of these results are doubtful; see the notes after them.", "structure": {"cell": {"a": 5.949}, "sites": [["Zn", "4a", 0, 0, 0], ["S", "8c", 0.3994, 0.3994, 0.3994]], "relaxed_in": "r²SCAN", "starting_structure": "a calculated one from the Materials Project"}, "values": {"optical_gap_by_G₀W₀_and_the_Wannier–Mott_model_in_eV": "2.64 (estimated for the indirect exciton, with the direct one at 3.03 eV, and with the binding by the Wannier–Mott model)", "energy_of_the_lowest_direct_exciton_by_G₀W₀_and_the_Wannier–Mott_model_in_eV": 3.03, "excess_of_the_least_direct_gap_over_the_band_gap_by_G₀W₀_before_the_exciton_in_eV": 0.38, "binding_energy_of_the_exciton_that_the_optical_gap_counts_in_eV": "0.07 (by the Wannier–Mott model)", "band_gap_by_G₀W₀_before_the_exciton_in_eV": 2.71, "is_found_to_have_a_dark_or_weak_lowest_exciton_with_no_bright_line_within_0.4_eV_(counted_as_no_if_its_brightness_isn't_calculated)": false}, "notes_on_the_results": {"notes": ["Band gap by G₀W₀: 2.71 eV, indirect, from Γ to a point near k = (0.23, 0.23, 0.23). The least direct gap is 3.10 eV, at Γ. Here k is in the reciprocal axes of the conventional cell.", "The exciton is too wide for the equation's k-meshes, so its binding there isn't settled. The Wannier–Mott model stands in, with r²SCAN's masses and an electronic permittivity of 7.55 by perturbation theory. It gives a binding energy of 0.07 eV. The exciton's brightness isn't calculated.", "Optical gap: 2.64 eV, with a numerical error of about 0.08 eV. That is an estimate of the indirect exciton's energy. Only the direct exciton is calculated, which lies at 3.03 eV, and the indirect one is taken to be bound as strongly. Light makes an indirect exciton only with a phonon, so absorption begins weakly."], "on_the_method": {"caveats": ["The exciton is too wide for the equation's k-meshes, so its binding there isn't settled. The Wannier–Mott model stands in, with r²SCAN's masses and an electronic permittivity of 7.55 by perturbation theory. It gives a binding energy of 0.07 eV.", "Optical gap: 2.64 eV, with a numerical error of about 0.08 eV. That is an estimate of the indirect exciton's energy."], "uncertainty_of_the_calculation": {"optical gap": "0.08 eV"}}}, "run_times": {"this_calculation": ["G₀W₀@r²SCAN quasiparticle energies with their ground state, 6 runs (12 atoms): from 7 s (4 k-points, 578 bands, 105 eV screening cutoff) to 49 s (4 k-points, 2,068 bands, 260 eV screening cutoff) on 4 vCPUs, summing to 2.0 min.", "r²SCAN single point with band energies, 3 runs (12 atoms): from 3 s (54 k-points, bands at 3 k-points) to 8 s (250 k-points, bands at 53 k-points) on 4 vCPUs, summing to 17 s.", "r²SCAN DFPT permittivity and Born charges with their ground state (12 atoms, 108 k-points, 144-point k-mesh for the field's response in a reduced basis, 800-point k-mesh for the sum of the electric susceptibility): 2.7 min on 16 vCPUs (Intel Xeon).", "BSE@r²SCAN singlet and triplet excitons with their ground state and RPA screening, 4 runs (12 atoms, 5 valence and 5 conduction bands, 169 empty bands in the screening, 50 eV screening cutoff): from 10 s (32 k-points) to 2.1 min (250 k-points) on 16 vCPUs (AMD EPYC), summing to 3.4 min.", "Together these used 1.8 vCPU-hours."]}}